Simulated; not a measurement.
{"formula": "Ca3Mg4Pt4", "space_group": "Immm", "property": "plasma frequency and Fermi velocity", "method": {"name": "r²SCAN", "program": "The DFT code and BoltzTraP2 26.3.1", "known_error": "In our tests on 28 metals, its plasma frequencies missed the measured ones by 13% in the median and were mostly too high, most of all in the magnets Fe and FeSn, at 1.7 and 2.6 times the measured."}, "notes": ["BoltzTraP2 interpolated the bands from 1151 irreducible k-points. The sums over the Fermi surface are at 300 K, without spin–orbit coupling. The plasma frequency is Drude's, unscreened. All electrons are taken to have one mean free path λ, which isn't calculated. Correlations that make electrons heavier are left out."], "structure": {"cell": {"a": 4.213, "b": 7.729, "c": 14.264}, "sites": [["Ca", "2a", 0, 0, 0], ["Ca", "4j", 0.5, 0, 0.383], ["Mg", "8l", 0, 0.3055, 0.3269], ["Pt", "4h", 0, 0.178, 0.5], ["Pt", "4i", 0, 0, 0.2257]], "relaxed_in": "r²SCAN", "starting_structure": "a calculated one from the Alexandria database"}, "values": {"plasma_frequency_eV": 3.66, "rms_fermi_velocity_1e5_m_per_s": 5.76, "resistivity_times_mean_free_path_1e-16_ohm_m2": 22.9, "lowest_plasma_frequency_eV": 2.94, "highest_plasma_frequency_eV": 4.35, "resistivity_times_mean_free_path_along_best_axis_1e-16_ohm_m2": 16.5, "resistivity_times_mean_free_path_along_worst_axis_1e-16_ohm_m2": 36.1}, "ground_state": {"method": "r²SCAN", "program": "dft", "energy_above_hull_meV_per_atom": 45, "magnetic_order": "none"}, "notes_on_the_results": {"notes": ["The plasma frequency is 4.35 eV along b, 3.54 along a and 2.94 along c, with a root mean square of 3.66. On their own k-mesh, these sums have 0.33 states per eV and atom at the Fermi level.", "The resistivity times λ is 16.5 × 10⁻¹⁶ Ω m² along b, 23.5 along a and 36.1 along c, with a harmonic mean of 22.9."]}, "run_times": {"this_property": ["r²SCAN single point with band energies, 7 runs (11 atoms, 192 k-points): from 10 s (bands at 77 k-points) to 34 s (bands at 1,151 k-points) on 16 vCPUs (AMD EPYC), summing to 2.6 min.", "BoltzTraP2, band interpolation and Boltzmann transport, 4 runs (11 atoms, 5 bands): from 6 s (77 irreducible k-points) to 14 s (1,151 irreducible k-points) on 4 vCPUs (AMD EPYC), summing to 32 s.", "Together these used 44 vCPU-minutes."]}}